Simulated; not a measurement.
{"formula": "Ca2MnWO6", "space_group": "P2_1/c", "property": "shifts of the vibrations at Γ with pressure", "method": {"name": "harmonic modes at Γ, from force constants by displacements in r²SCAN+U, in cells with 2% less and more volume, with the shape and atoms relaxed, in the same magnetic order", "program": "The DFT code, with our own scripts for the modes and their slopes", "known_error": "We haven't tested a magnet's slopes against measurement, but in 14 insulators without moments, half of 62 measured slopes, all under 10 cm⁻¹ per GPa, were met within 0.4."}, "notes": ["A Grüneisen parameter is −d ln ν/d ln V, and a slope is that times the frequency over the bulk modulus, both at zero pressure and 0 K.", "In our tests, two codes' Grüneisen parameters differed by up to 0.15 for lines above 170 cm⁻¹, and mostly by up to 0.4 for those from 90 to 150, and none under 90 was compared. For a line near 90 cm⁻¹ that pressure softens fast, they were −5.9 and −4.4.", "Polar modes are taken at their transverse frequencies.", "The cell's angles change too, so the axes' changes needn't add up to the volume's.", "The values leave out spin–orbit coupling.", "The remaining notes are on the crystal's structure and ground state.", "In our tests on oxides of divalent Mn or Ni, the gap in r²SCAN with a U was mostly too narrow, by up to 1.8 eV.", "r²SCAN+U can choose the wrong magnetic order, or give one to a crystal that really has none."], "caution": "The crystal's structure or ground state is in some doubt; see the notes after the results.", "values": {"highest_mode_slope_cm-1_per_GPa": 3.4, "highest_mode_gruneisen_parameter": 0.62, "least_gruneisen_parameter_of_modes_from_50_cm-1": 0.47, "modes": [{"frequency_cm-1": 81, "symmetry": "Au", "allowed_in": "infrared", "gruneisen_parameter": 0.7, "slope_cm-1_per_GPa": 0.4, "kinetic_energy_and_motion": "W 60%, O 21%, Ca 16%; shifts WO₆ groups"}, {"frequency_cm-1": 97, "symmetry": "Bu", "allowed_in": "infrared", "gruneisen_parameter": 1.1, "slope_cm-1_per_GPa": 0.7, "kinetic_energy_and_motion": "W 65%, O 19%; shifts WO₆ groups"}, {"frequency_cm-1": 126, "symmetry": "Au", "allowed_in": "infrared", "gruneisen_parameter": 0.6, "slope_cm-1_per_GPa": 0.6, "kinetic_energy_and_motion": "W 60%, Mn 28%; shifts WO₆ groups"}, {"frequency_cm-1": 136, "symmetry": "Au", "allowed_in": "infrared", "gruneisen_parameter": 1.8, "slope_cm-1_per_GPa": 1.6, "kinetic_energy_and_motion": "Ca 51%, Mn 29%"}, {"frequency_cm-1": 142, "symmetry": "Bu", "allowed_in": "infrared", "gruneisen_parameter": 2.4, "slope_cm-1_per_GPa": 2.3, "kinetic_energy_and_motion": "Ca 45%, Mn 27%, O 26%"}, {"frequency_cm-1": 148, "symmetry": "Bu", "allowed_in": "infrared", "gruneisen_parameter": 2.8, "slope_cm-1_per_GPa": 2.8, "kinetic_energy_and_motion": "Ca 39%, Mn 34%, O 17%"}, {"frequency_cm-1": 149, "symmetry": "Ag", "allowed_in": "Raman", "gruneisen_parameter": 2.8, "slope_cm-1_per_GPa": 2.9, "kinetic_energy_and_motion": "O 75%, Ca 25%; turns WO₆ groups"}, {"frequency_cm-1": 159, "symmetry": "Bg", "allowed_in": "Raman", "gruneisen_parameter": 1.7, "slope_cm-1_per_GPa": 1.8, "kinetic_energy_and_motion": "O 53%, Ca 47%"}, {"frequency_cm-1": 159, "symmetry": "Au", "allowed_in": "infrared", "gruneisen_parameter": 2.6, "slope_cm-1_per_GPa": 2.9, "kinetic_energy_and_motion": "Ca 47%, Mn 38%"}, {"frequency_cm-1": 161, "symmetry": "Ag", "allowed_in": "Raman", "gruneisen_parameter": 2.7, "slope_cm-1_per_GPa": 3.0, "kinetic_energy_and_motion": "Ca 68%, O 32%"}, {"frequency_cm-1": 184, "symmetry": "Au", "allowed_in": "infrared", "gruneisen_parameter": 2.28, "slope_cm-1_per_GPa": 2.9, "kinetic_energy_and_motion": "Mn 58%, O 20%"}, {"frequency_cm-1": 186, "symmetry": "Ag", "allowed_in": "Raman", "gruneisen_parameter": 1.75, "slope_cm-1_per_GPa": 2.2, "kinetic_energy_and_motion": "Ca 93%"}, {"frequency_cm-1": 191, "symmetry": "Bu", "allowed_in": "infrared", "gruneisen_parameter": 2.43, "slope_cm-1_per_GPa": 3.2, "kinetic_energy_and_motion": "O 41%, Ca 26%, Mn 22%"}, {"frequency_cm-1": 198, "symmetry": "Bu", "allowed_in": "infrared", "gruneisen_parameter": 1.99, "slope_cm-1_per_GPa": 2.7, "kinetic_energy_and_motion": "Mn 56%, Ca 30%"}, {"frequency_cm-1": 199, "symmetry": "Bg", "allowed_in": "Raman", "gruneisen_parameter": 1.69, "slope_cm-1_per_GPa": 2.3, "kinetic_energy_and_motion": "Ca 56%, O 44%"}, {"frequency_cm-1": 199, "symmetry": "Au", "allowed_in": "infrared", "gruneisen_parameter": 1.12, "slope_cm-1_per_GPa": 1.6, "kinetic_energy_and_motion": "O 64%, Ca 15%; bends WO₆ groups"}, {"frequency_cm-1": 204, "symmetry": "Bu", "allowed_in": "infrared", "gruneisen_parameter": 2.38, "slope_cm-1_per_GPa": 3.4, "kinetic_energy_and_motion": "Mn 66%, O 19%"}, {"frequency_cm-1": 212, "symmetry": "Au", "allowed_in": "infrared", "gruneisen_parameter": 1.99, "slope_cm-1_per_GPa": 2.9, "kinetic_energy_and_motion": "Ca 43%, Mn 39%"}, {"frequency_cm-1": 217, "symmetry": "Bg", "allowed_in": "Raman", "gruneisen_parameter": 1.9, "slope_cm-1_per_GPa": 2.9, "kinetic_energy_and_motion": "O 77%, Ca 23%; turns WO₆ groups"}, {"frequency_cm-1": 218, "symmetry": "Bg", "allowed_in": "Raman", "gruneisen_parameter": 1.68, "slope_cm-1_per_GPa": 2.5, "kinetic_energy_and_motion": "Ca 57%, O 43%"}, {"frequency_cm-1": 230, "symmetry": "Au", "allowed_in": "infrared", "gruneisen_parameter": 2.32, "slope_cm-1_per_GPa": 3.7, "kinetic_energy_and_motion": "Mn 41%, Ca 21%, O 19%"}, {"frequency_cm-1": 237, "symmetry": "Bu", "allowed_in": "infrared", "gruneisen_parameter": 2.1, "slope_cm-1_per_GPa": 3.4, "kinetic_energy_and_motion": "Ca 35%, Mn 24%, O 22%"}, {"frequency_cm-1": 257, "symmetry": "Bg", "allowed_in": "Raman", "gruneisen_parameter": 1.62, "slope_cm-1_per_GPa": 2.9, "kinetic_energy_and_motion": "Ca 74%, O 26%"}, {"frequency_cm-1": 258, "symmetry": "Ag", "allowed_in": "Raman", "gruneisen_parameter": 1.52, "slope_cm-1_per_GPa": 2.7, "kinetic_energy_and_motion": "O 76%, Ca 24%; turns WO₆ groups"}, {"frequency_cm-1": 260, "symmetry": "Ag", "allowed_in": "Raman", "gruneisen_parameter": 1.81, "slope_cm-1_per_GPa": 3.2, "kinetic_energy_and_motion": "Ca 74%, O 26%"}, {"frequency_cm-1": 264, "symmetry": "Au", "allowed_in": "infrared", "gruneisen_parameter": 1.77, "slope_cm-1_per_GPa": 3.2, "kinetic_energy_and_motion": "O 69%, Ca 20%; bends WO₆ groups"}, {"frequency_cm-1": 274, "symmetry": "Bu", "allowed_in": "infrared", "gruneisen_parameter": 0.47, "slope_cm-1_per_GPa": 0.9, "kinetic_energy_and_motion": "O 53%, W 26%; bends WO₆ groups"}, {"frequency_cm-1": 288, "symmetry": "Au", "allowed_in": "infrared", "gruneisen_parameter": 1.48, "slope_cm-1_per_GPa": 2.9, "kinetic_energy_and_motion": "O 70%, Ca 16%; bends WO₆ groups"}, {"frequency_cm-1": 293, "symmetry": "Bg", "allowed_in": "Raman", "gruneisen_parameter": 2.18, "slope_cm-1_per_GPa": 4.4, "kinetic_energy_and_motion": "O 65%, Ca 35%; turns WO₆ groups"}, {"frequency_cm-1": 302, "symmetry": "Bu", "allowed_in": "infrared", "gruneisen_parameter": 1.24, "slope_cm-1_per_GPa": 2.6, "kinetic_energy_and_motion": "O 67%, Ca 21%; bends WO₆ groups"}, {"frequency_cm-1": 307, "symmetry": "Au", "allowed_in": "infrared", "gruneisen_parameter": 1.32, "slope_cm-1_per_GPa": 2.8, "kinetic_energy_and_motion": "O 60%, W 21%; bends WO₆ groups"}, {"frequency_cm-1": 315, "symmetry": "Ag", "allowed_in": "Raman", "gruneisen_parameter": 1.83, "slope_cm-1_per_GPa": 4.0, "kinetic_energy_and_motion": "O 86%; turns WO₆ groups"}, {"frequency_cm-1": 326, "symmetry": "Bu", "allowed_in": "infrared", "gruneisen_parameter": 1.46, "slope_cm-1_per_GPa": 3.3, "kinetic_energy_and_motion": "O 53%, W 21%, Mn 17%; bends WO₆ groups"}, {"frequency_cm-1": 328, "symmetry": "Au", "allowed_in": "infrared", "gruneisen_parameter": 1.72, "slope_cm-1_per_GPa": 3.9, "kinetic_energy_and_motion": "O 66%, Ca 19%; bends WO₆ groups"}, {"frequency_cm-1": 345, "symmetry": "Bu", "allowed_in": "infrared", "gruneisen_parameter": 1.61, "slope_cm-1_per_GPa": 3.8, "kinetic_energy_and_motion": "O 79%; bends WO₆ groups"}, {"frequency_cm-1": 354, "symmetry": "Bu", "allowed_in": "infrared", "gruneisen_parameter": 1.71, "slope_cm-1_per_GPa": 4.2, "kinetic_energy_and_motion": "O 76%; bends WO₆ groups"}, {"frequency_cm-1": 402, "symmetry": "Au", "allowed_in": "infrared", "gruneisen_parameter": 1.08, "slope_cm-1_per_GPa": 3.0, "kinetic_energy_and_motion": "O 75%; bends WO₆ groups"}, {"frequency_cm-1": 408, "symmetry": "Ag", "allowed_in": "Raman", "gruneisen_parameter": 0.69, "slope_cm-1_per_GPa": 1.9, "kinetic_energy_and_motion": "O 98%; bends WO₆ groups"}, {"frequency_cm-1": 423, "symmetry": "Bu", "allowed_in": "infrared", "gruneisen_parameter": 0.88, "slope_cm-1_per_GPa": 2.6, "kinetic_energy_and_motion": "O 83%; bends WO₆ groups"}, {"frequency_cm-1": 426, "symmetry": "Bg", "allowed_in": "Raman", "gruneisen_parameter": 0.74, "slope_cm-1_per_GPa": 2.2, "kinetic_energy_and_motion": "O 97%; bends WO₆ groups"}, {"frequency_cm-1": 451, "symmetry": "Au", "allowed_in": "infrared", "gruneisen_parameter": 1.03, "slope_cm-1_per_GPa": 3.2, "kinetic_energy_and_motion": "O 89%; bends WO₆ groups"}, {"frequency_cm-1": 451, "symmetry": "Ag", "allowed_in": "Raman", "gruneisen_parameter": 0.86, "slope_cm-1_per_GPa": 2.7, "kinetic_energy_and_motion": "O 100%; bends WO₆ groups"}, {"frequency_cm-1": 464, "symmetry": "Ag", "allowed_in": "Raman", "gruneisen_parameter": 0.9, "slope_cm-1_per_GPa": 2.9, "kinetic_energy_and_motion": "O 100%; bends WO₆ groups"}, {"frequency_cm-1": 467, "symmetry": "Bg", "allowed_in": "Raman", "gruneisen_parameter": 0.96, "slope_cm-1_per_GPa": 3.1, "kinetic_energy_and_motion": "O 98%; bends WO₆ groups"}, {"frequency_cm-1": 480, "symmetry": "Bg", "allowed_in": "Raman", "gruneisen_parameter": 0.83, "slope_cm-1_per_GPa": 2.8, "kinetic_energy_and_motion": "O 100%; bends WO₆ groups"}, {"frequency_cm-1": 558, "symmetry": "Bu", "allowed_in": "infrared", "gruneisen_parameter": 1.32, "slope_cm-1_per_GPa": 5.1, "kinetic_energy_and_motion": "O 96%; stretches W–O antisymmetrically"}, {"frequency_cm-1": 564, "symmetry": "Au", "allowed_in": "infrared", "gruneisen_parameter": 1.24, "slope_cm-1_per_GPa": 4.8, "kinetic_energy_and_motion": "O 97%; stretches W–O antisymmetrically"}, {"frequency_cm-1": 570, "symmetry": "Ag", "allowed_in": "Raman", "gruneisen_parameter": 1.4, "slope_cm-1_per_GPa": 5.5, "kinetic_energy_and_motion": "O 100%; stretches W–O antisymmetrically"}, {"frequency_cm-1": 577, "symmetry": "Bu", "allowed_in": "infrared", "gruneisen_parameter": 1.29, "slope_cm-1_per_GPa": 5.2, "kinetic_energy_and_motion": "O 97%; stretches W–O antisymmetrically"}, {"frequency_cm-1": 581, "symmetry": "Ag", "allowed_in": "Raman", "gruneisen_parameter": 1.31, "slope_cm-1_per_GPa": 5.3, "kinetic_energy_and_motion": "O 100%; stretches W–O antisymmetrically"}, {"frequency_cm-1": 585, "symmetry": "Au", "allowed_in": "infrared", "gruneisen_parameter": 1.24, "slope_cm-1_per_GPa": 5.0, "kinetic_energy_and_motion": "O 94%; stretches W–O antisymmetrically"}, {"frequency_cm-1": 585, "symmetry": "Bg", "allowed_in": "Raman", "gruneisen_parameter": 1.29, "slope_cm-1_per_GPa": 5.2, "kinetic_energy_and_motion": "O 100%; stretches W–O antisymmetrically"}, {"frequency_cm-1": 591, "symmetry": "Bu", "allowed_in": "infrared", "gruneisen_parameter": 1.14, "slope_cm-1_per_GPa": 4.7, "kinetic_energy_and_motion": "O 95%; stretches W–O antisymmetrically"}, {"frequency_cm-1": 606, "symmetry": "Au", "allowed_in": "infrared", "gruneisen_parameter": 1.07, "slope_cm-1_per_GPa": 4.5, "kinetic_energy_and_motion": "O 91%; stretches W–O antisymmetrically"}, {"frequency_cm-1": 698, "symmetry": "Bg", "allowed_in": "Raman", "gruneisen_parameter": 0.92, "slope_cm-1_per_GPa": 4.4, "kinetic_energy_and_motion": "O 98%; stretches W–O antisymmetrically"}, {"frequency_cm-1": 793, "symmetry": "Bg", "allowed_in": "Raman", "gruneisen_parameter": 0.62, "slope_cm-1_per_GPa": 3.4, "kinetic_energy_and_motion": "O 100%; stretches W–O symmetrically"}, {"frequency_cm-1": 799, "symmetry": "Ag", "allowed_in": "Raman", "gruneisen_parameter": 0.62, "slope_cm-1_per_GPa": 3.4, "kinetic_energy_and_motion": "O 100%; stretches W–O symmetrically"}], "bulk_modulus_GPa": 145, "percent_change_of_axes_for_1_percent_of_volume": {"a": 0.35, "b": 0.29, "c": 0.38}}, "structure": {"cell": {"a": 5.446, "b": 5.668, "c": 9.487, "beta": 124.69}, "sites": [["Ca", "4e", 0.2319, 0.0572, 0.7468], ["Mn", "2a", 0, 0, 0], ["W", "2d", 0.5, 0, 0.5], ["O", "4e", 0.1656, 0.1862, 0.4521], ["O", "4e", 0.2611, 0.7186, 0.4415], ["O", "4e", 0.3673, 0.0386, 0.2651]], "relaxed_in": "r²SCAN+U (U = 1.7 eV on Mn and 3 eV on W)", "starting_structure": "a calculated one from the Materials Project"}, "ground_state": {"method": "r²SCAN+U", "program": "dft", "energy_above_hull_meV_per_atom": 0, "magnetic_order": "antiferromagnetic"}, "notes_on_the_results": {"notes": ["A separate calculation of its harmonic spectrum, by frozen waves, found no imaginary mode at its own wavevectors.", "The remaining notes are on the crystal's structure and ground state.", "Learned potentials relaxed some other structures of this formula and put them higher, and DFT didn't calculate them, so one may still be lower."]}, "run_times": {"this_property": ["r²SCAN+U relaxation in a fixed cell, 9 runs (40 atoms, 80 k-points, spin-polarised): from 43 s (1 step) to 1.9 min (4 steps) on 16 vCPUs (AMD EPYC), summing to 12 min.", "r²SCAN+U finite-difference Γ-point phonons with their ground state, 3 runs (40 atoms, 32 k-points, spin-polarised): 18 to 25 min each on 16 vCPUs (AMD EPYC), summing to 62 min.", "Together these used 20 vCPU-hours."]}}